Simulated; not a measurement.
{"formula": "NaAl5Ti2O12", "space_group": "Pbam", "property": "band gap", "method": {"name": "HSE06, without phonons or spin–orbit coupling, but for the values that name the coupling", "program": "dft"}, "notes": ["Coordinates of k are in the reciprocal axes of the conventional cell."], "values": {"band_gap_eV": 4.5, "gap_type": "direct", "valence_top_at": "Γ", "conduction_bottom_at": "Γ", "least_direct_gap_eV": 4.5, "band_gap_with_spin_orbit_eV": 4.5}, "structure": {"cell": {"a": 9.074, "b": 15.354, "c": 2.915}, "sites": [["Na", "2a", 0, 0, 0], ["Al", "2d", 0, 0.5, 0.5], ["Al", "4g", 0.1877, 0.3533, 0], ["Al", "4h", 0.0137, 0.8014, 0.5], ["Ti", "4g", 0.2328, 0.6428, 0], ["O", "4g", 0.1077, 0.5506, 0], ["O", "4g", 0.1051, 0.2472, 0], ["O", "4g", 0.1175, 0.8521, 0], ["O", "4h", 0.141, 0.7049, 0.5], ["O", "4h", 0.1317, 0.4058, 0.5], ["O", "4h", 0.131, 0.1053, 0.5]], "relaxed_in": "r²SCAN", "starting_structure": "a measured one from the Crystallography Open Database"}, "ground_state": {"method": "r²SCAN", "program": "dft", "energy_above_hull_meV_per_atom": 0, "band_gap_eV": 3.24, "magnetic_order": "none"}, "notes_on_the_results": {"notes": ["The valence bands are as high at a point near k = (0.22, 0, 0), to within 0.01 eV.", "Spin–orbit coupling doesn't change the gap in r²SCAN on this structure, and so is taken not to change HSE06's."], "on_the_method": {"known_error": "In our tests on 35 oxides of early transition metals to which it gave over 4 eV, HSE06's gap was always wider than the measured one, mostly an edge of absorption, by 1.0 eV on average."}}, "run_times": {"this_property": ["HSE06 single point with band energies (40 atoms, 24 k-points, bands at 3 k-points): 36 s on 16 vCPUs (AMD EPYC).", "r²SCAN+SOC single point with band energies (40 atoms, 24 k-points, with a search for the band edges over many further k-points): 39 s on 16 vCPUs (AMD EPYC).", "Together these used 20 vCPU-minutes.", "Of these, the runs added for a study of the band edges with spin–orbit coupling (methods run: r²SCAN+SOC) used 10 vCPU-minutes.", "A calculation may also rest on runs that weren't added for it."]}}